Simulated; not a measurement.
{"material": "amorphous SiO₂/largely crystalline HfO₂ with an oxide layer of 50% Ba and 50% Nd", "family": "dipole layers between amorphous silica and largely crystalline hafnia", "design": {"dopant": "Ba", "codopant": "Nd", "share": 50}, "added_cations_1e14_per_cm2": {"Ba": 3.63, "Nd": 3.63}, "method": "Learned potentials made this structure. NEP89 quenched the two films, and PET-MAD relaxed them, and then, with every mass set to 25 u, melted the middle of the stack at 5000 K, held it at 3200 K for 4.5 ps, cooled it to 1400 K in 9 ps and then to 100 K, and relaxed it. r²SCAN in our DFT code at 500 eV (PAW, Γ point, dipole correction) then relaxed it for up to 12 steps, towards 0.12 eV/Å. Atoms tagged 0 stayed where the potentials put them, and those tagged 2 moved as one body. The undoped stacks' and crystalline oxides' values were calculated beforehand in our DFT code, with the same PAW files. A threshold shift is the vacuum step of a blank, which is the same stack with a layer of HfO₂, less this stack's. The learned potential is poor for open 4f shells, so it melted La in place of Nd, and only the DFT relaxation tells the two apart. There Nd is trivalent, with its 4f electrons held in the core, so their levels are left out of the gap.", "check_against_measurements": "This method missed its check: for six elements, differences between mean shifts were 0.32 V off, where 0.25 was allowed and predicting no change gives 0.44. That supports a large change's direction, and not its size. The other quantities are unchecked. No measured shift was compared for Ba. No measured shift was compared for Nd.", "limits": "There is no silicon channel, gate metal or fixed charge, and the layer was put at the interface by hand. The potentials have no explicit long-range electrostatics. PET-MAD's energies favour large dipoles more than r²SCAN's do, so it probably exaggerates differences between layers. The slab's free faces can set its gap. The melt's height is fixed by an assumed volume for each oxide, which the added thickness mostly repeats.", "note": "This is one small glass. Its step scatters from glass to glass by 0.6 to 1.2 V, depending on the layer, so only the mean of many is a prediction. A state's shares are as our DFT code divides it among the atoms, and another division would give other shares.", "caution": "Some of these results are doubtful; see the notes after them.", "zero_of_the_shifts": "The blank only adds HfO₂ to HfO₂, which should shift nothing, yet its vacuum step lies 0.26 ± 0.05 V from that of the stack with no layer, for an unknown cause. So the zero of these shifts is unsure by about that much, and those from the blank were mostly more negative than the measured ones.", "threshold_shift_of_all_cells_V": {"mean": -1.04, "standard_error": 0.076, "cells": 128, "mean_from_the_stack_with_no_layer": -0.775}, "r2SCAN": {"vacuum_step_hafnia_less_silica_eV": -1.258, "slab_gap_eV": 3.697, "highest_filled_state_shares": {"Si": 0.02, "O": 0.95, "Hf": 0.0, "Nd": 0.02, "Ba": 0.01}, "lowest_empty_state_shares": {"Si": 0.0, "O": 0.41, "Hf": 0.58, "Nd": 0.0, "Ba": 0.0}, "threshold_shift_V": -0.221, "largest_force_left_eV_per_angstrom": 0.102, "dopants": {"Ba": {"effective_coordination_number": 4.24, "oxygen_bond_angstrom": 2.648, "share_of_its_oxygens_on_Si": 0.94, "share_of_its_oxygens_on_Hf": 0.06}, "Nd": {"effective_coordination_number": 5.3, "oxygen_bond_angstrom": 2.363, "share_of_its_oxygens_on_Si": 0.58, "share_of_its_oxygens_on_Hf": 0.42}}, "Si_O_Si_bridges": 36, "oxygens_on_one_Si": 23, "O_O_bonds": 0}, "structure_from_the_learned_potentials": {"cell_angstrom": [10.5, 10.5, 30.0], "elements": "Si O Si O O O O O O Si O O Si O O O Si O O O Si O O O Si O O O O O Si O Si Si Si Si Si Si O O O O O Si Si O O O Si O O Si O Si Si O O Si O Si O O O O Si O O O O O Si O O Hf O O O O O O O O Hf Hf O Hf O O Hf O O O O O O O O O Hf Hf Hf Hf Hf Hf Hf O Hf O O O O O Hf Hf Hf Hf O O O Hf O O O Hf O O O Hf O O O O O Hf Hf O O O O Hf O Hf O O Nd O Nd Ba O O Ba Nd O Nd Ba O O O O O O Ba", "tags": "001010011000010001111111000001010000111000110110110101100110010001101110211221221112112121212112221212111221111211212211222211222212122112121221111111111111111111", "positions_angstrom": [[4.132, 8.754, 6.089], [2.688, 8.373, 5.388], [2.187, 5.022, 15.673], [7.721, 10.191, 6.451], [1.309, 5.398, 17.142], [3.812, 10.216, 6.697], [1.936, 1.716, 6.208], [4.705, 8.075, 16.06], [5.493, 2.816, 15.037], [5.612, 3.394, 6.801], [0.353, 2.418, 8.298], [10.269, 0.332, 6.804], [8.254, 7.881, 8.625], [9.421, 2.667, 10.5], [8.756, 3.938, 8.06], [3.432, 5.638, 8.508], [9.342, 2.672, 8.891], [4.316, 10.232, 10.502], [8.483, 3.457, 12.944], [9.455, 10.062, 15.305], [10.279, 6.232, 17.25], [7.084, 3.574, 10.68], [0.864, 9.447, 13.624], [1.176, 6.202, 9.869], [0.407, 1.832, 6.759], [3.043, 1.366, 8.477], [9.001, 9.326, 8.608], [4.945, 4.82, 6.378], [0.233, 7.231, 5.709], [9.46, 5.114, 11.044], [9.237, 6.753, 6.147], [5.923, 8.233, 10.54], [8.638, 3.799, 6.433], [2.546, 6.866, 9.132], [3.883, 5.871, 6.953], [1.753, 7.31, 6.235], [10.398, 6.382, 10.834], [0.463, 0.062, 14.73], [4.777, 2.166, 10.442], [9.83, 2.774, 5.932], [2.514, 5.866, 6.057], [5.71, 3.415, 8.405], [4.098, 8.171, 12.413], [4.406, 8.652, 10.922], [7.04, 8.724, 6.231], [7.862, 9.409, 11.998], [1.605, 0.02, 15.883], [8.46, 1.379, 8.413], [5.528, 3.604, 10.04], [10.488, 7.539, 11.847], [4.424, 7.41, 6.977], [7.285, 8.017, 11.424], [5.634, 8.903, 5.427], [8.542, 3.77, 11.393], [4.73, 3.143, 16.408], [9.16, 6.843, 7.77], [8.917, 5.226, 5.72], [3.501, 1.14, 10.075], [8.28, 7.383, 10.15], [3.354, 1.25, 6.909], [6.888, 8.104, 7.753], [1.073, 4.064, 15.015], [7.098, 3.296, 6.136], [4.581, 2.198, 6.397], [8.854, 0.055, 7.563], [7.165, 6.874, 12.537], [3.299, 7.914, 10.007], [1.863, 7.658, 7.854], [2.221, 1.22, 10.975], [0.188, 6.851, 18.795], [5.858, 7.445, 16.954], [8.114, 7.74, 5.485], [9.254, 1.566, 24.558], [6.941, 1.564, 19.041], [8.184, 8.543, 20.956], [6.445, 1.563, 24.608], [9.255, 5.068, 24.556], [8.227, 5.074, 21.017], [1.515, 3.314, 22.797], [4.011, 8.564, 24.559], [2.885, 8.623, 20.951], [10.094, 1.745, 17.01], [1.586, 8.565, 19.327], [0.049, 10.312, 24.185], [5.421, 7.247, 18.56], [4.066, 3.333, 20.48], [4.005, 1.57, 24.554], [2.935, 5.159, 20.959], [7.883, 1.565, 23.085], [2.998, 1.532, 20.963], [4.046, 6.814, 22.6], [0.102, 1.454, 13.993], [9.261, 8.566, 24.559], [2.627, 6.268, 14.779], [3.972, 1.804, 17.008], [4.002, 5.068, 24.56], [6.444, 5.064, 24.61], [4.04, 3.321, 22.599], [7.012, 5.05, 18.352], [5.299, 6.815, 24.185], [6.864, 8.644, 19.34], [2.634, 5.066, 23.083], [9.345, 3.264, 20.538], [9.344, 6.752, 20.504], [4.359, 6.798, 20.406], [6.765, 3.315, 22.796], [0.052, 6.815, 24.181], [5.795, 3.514, 17.656], [5.374, 5.015, 19.982], [0.057, 1.668, 20.155], [6.502, 6.004, 16.604], [9.291, 3.314, 22.602], [1.754, 5.189, 19.223], [9.15, 0.065, 17.176], [7.882, 5.065, 23.085], [4.179, 10.366, 20.436], [9.294, 10.313, 22.601], [1.196, 5.065, 24.607], [7.916, 6.822, 19.099], [9.664, 10.382, 20.511], [1.195, 1.564, 24.612], [6.452, 8.566, 24.611], [6.769, 10.314, 22.793], [5.295, 3.315, 24.183], [5.391, 1.888, 20.253], [9.108, 5.118, 17.304], [6.77, 6.816, 22.799], [5.302, 10.313, 24.183], [1.518, 10.315, 22.797], [4.045, 10.312, 22.602], [0.156, 4.836, 20.326], [9.295, 6.816, 22.599], [2.815, 6.903, 19.045], [2.638, 8.566, 23.085], [2.631, 1.565, 23.086], [8.212, 10.311, 19.088], [2.691, 3.474, 18.986], [1.521, 6.817, 22.791], [7.403, 1.096, 17.072], [0.045, 3.314, 24.185], [8.013, 3.326, 19.006], [7.887, 8.565, 23.086], [1.202, 8.563, 24.608], [0.199, 8.567, 20.759], [2.984, 8.614, 14.375], [5.65, 10.325, 18.942], [9.567, 3.141, 15.103], [9.124, 7.751, 14.056], [4.814, 4.781, 10.796], [10.27, 7.412, 16.235], [5.096, 5.519, 13.156], [5.332, 0.025, 16.288], [8.088, 1.523, 20.928], [1.791, 1.408, 17.879], [6.036, 0.983, 12.626], [5.412, 8.527, 20.757], [4.665, 10.28, 14.251], [6.999, 8.649, 17.161], [0.18, 9.934, 18.553], [3.546, 4.294, 16.237], [2.904, 10.058, 18.871], [0.072, 0.151, 11.453]]}, "structure_after_r2SCAN": {"cell_angstrom": [10.5, 10.5, 30.0], "elements": "Si O Si O O O O O O Si O O Si O O O Si O O O Si O O O Si O O O O O Si O Si Si Si Si Si Si O O O O O Si Si O O O Si O O Si O Si Si O O Si O Si O O O O Si O O O O O Si O O Hf O O O O O O O O Hf Hf O Hf O O Hf O O O O O O O O O Hf Hf Hf Hf Hf Hf Hf O Hf O O O O O Hf Hf Hf Hf O O O Hf O O O Hf O O O Hf O O O O O Hf Hf O O O O Hf O Hf O O Nd O Nd Ba O O Ba Nd O Nd Ba O O O O O O Ba", "tags": "001010011000010001111111000001010000111000110110110101100110010001101110211221221112112121212112221212111221111211212211222211222212122112121221111111111111111111", "positions_angstrom": [[4.132, 8.754, 6.089], [2.688, 8.373, 5.388], [2.452, 5.517, 15.553], [7.721, 10.191, 6.451], [1.53, 5.846, 16.99], [3.812, 10.216, 6.697], [1.936, 1.716, 6.208], [4.798, 8.794, 16.073], [5.705, 3.201, 15.054], [5.612, 3.394, 6.801], [0.353, 2.418, 8.298], [10.269, 0.332, 6.804], [8.254, 7.881, 8.625], [9.395, 2.687, 10.497], [8.756, 3.938, 8.06], [3.432, 5.638, 8.508], [9.342, 2.672, 8.891], [4.294, 10.312, 10.436], [8.524, 3.607, 12.905], [9.676, 10.517, 15.173], [10.577, 6.806, 17.04], [7.069, 3.599, 10.676], [1.059, 9.747, 13.526], [1.216, 6.246, 9.936], [0.407, 1.832, 6.759], [3.043, 1.366, 8.477], [9.001, 9.326, 8.608], [4.945, 4.82, 6.378], [0.233, 7.231, 5.709], [9.462, 5.156, 10.939], [9.237, 6.753, 6.147], [5.939, 8.366, 10.57], [8.638, 3.799, 6.433], [2.546, 6.866, 9.132], [3.883, 5.871, 6.953], [1.753, 7.31, 6.235], [10.429, 6.412, 10.879], [0.694, 0.44, 14.553], [4.739, 2.266, 10.43], [9.83, 2.774, 5.932], [2.514, 5.866, 6.057], [5.71, 3.415, 8.405], [4.066, 8.339, 12.389], [4.396, 8.745, 10.889], [7.04, 8.724, 6.231], [7.97, 9.511, 11.889], [1.836, 0.513, 15.707], [8.46, 1.379, 8.413], [5.512, 3.683, 10.022], [10.448, 7.559, 11.902], [4.424, 7.41, 6.977], [7.319, 8.109, 11.411], [5.634, 8.903, 5.427], [8.539, 3.84, 11.346], [4.943, 3.615, 16.391], [9.16, 6.843, 7.77], [8.917, 5.226, 5.72], [3.484, 1.223, 10.071], [8.24, 7.408, 10.149], [3.354, 1.25, 6.909], [6.888, 8.104, 7.753], [1.422, 4.577, 14.768], [7.098, 3.296, 6.136], [4.581, 2.198, 6.397], [8.854, 0.055, 7.563], [7.201, 7.046, 12.592], [3.355, 7.929, 9.953], [1.863, 7.658, 7.854], [2.201, 1.323, 10.953], [0.442, 7.479, 18.561], [6.002, 8.106, 16.844], [8.114, 7.74, 5.485], [9.62, 2.229, 24.347], [7.185, 2.256, 18.789], [8.522, 9.228, 20.732], [6.811, 2.227, 24.397], [9.621, 5.731, 24.345], [8.541, 5.724, 20.8], [1.881, 3.978, 22.586], [4.376, 9.228, 24.348], [3.218, 9.236, 20.733], [10.374, 2.372, 16.744], [1.882, 9.196, 19.111], [0.415, 10.976, 23.974], [5.627, 8.017, 18.454], [4.403, 3.976, 20.251], [4.371, 2.234, 24.343], [3.277, 5.799, 20.751], [8.248, 2.229, 22.874], [3.316, 2.198, 20.769], [4.412, 7.477, 22.388], [0.34, 1.787, 13.73], [9.626, 9.23, 24.348], [2.983, 6.764, 14.735], [4.187, 2.274, 16.971], [4.368, 5.732, 24.349], [6.81, 5.727, 24.398], [4.406, 3.985, 22.388], [7.284, 5.688, 18.205], [5.665, 7.478, 23.974], [7.141, 9.34, 19.156], [2.999, 5.729, 22.872], [9.652, 3.904, 20.321], [9.629, 7.405, 20.278], [4.635, 7.504, 20.215], [7.131, 3.978, 22.585], [0.418, 7.478, 23.97], [6.002, 3.995, 17.655], [5.694, 5.699, 19.762], [0.371, 2.325, 19.869], [6.559, 6.613, 16.529], [9.657, 3.977, 22.391], [2.061, 5.787, 19.046], [9.412, 0.714, 16.978], [8.248, 5.729, 22.874], [4.485, 11.043, 20.223], [9.66, 10.977, 22.39], [1.561, 5.729, 24.395], [8.127, 7.471, 18.94], [9.963, 11.04, 20.28], [1.56, 2.227, 24.401], [6.817, 9.23, 24.4], [7.134, 10.977, 22.582], [5.66, 3.979, 23.972], [5.72, 2.5, 20.136], [9.289, 5.839, 17.099], [7.136, 7.48, 22.587], [5.668, 10.977, 23.972], [1.884, 10.979, 22.586], [4.41, 10.975, 22.391], [0.457, 5.488, 20.133], [9.66, 7.48, 22.388], [3.073, 7.523, 18.837], [3.003, 9.23, 22.874], [2.997, 2.229, 22.875], [8.48, 10.996, 18.882], [2.963, 4.06, 18.813], [1.887, 7.48, 22.58], [7.652, 1.703, 16.835], [0.411, 3.977, 23.974], [8.324, 3.973, 18.788], [8.252, 9.229, 22.875], [1.567, 9.227, 24.397], [0.521, 9.218, 20.546], [3.198, 9.077, 14.339], [5.916, 10.994, 18.713], [9.976, 3.537, 14.752], [9.116, 8.144, 14.102], [4.853, 4.907, 10.738], [10.742, 7.909, 15.953], [5.088, 5.689, 13.13], [5.596, 0.664, 16.071], [8.43, 2.192, 20.726], [2.007, 1.99, 17.721], [6.276, 1.048, 12.285], [5.746, 9.235, 20.612], [4.914, 10.676, 14.056], [7.21, 9.251, 16.937], [0.439, 10.574, 18.343], [3.78, 4.759, 16.158], [3.136, 10.724, 18.719], [0.147, 0.117, 11.303]]}, "notes_on_the_results": {"known_limit": "Where our DFT code holds a lanthanide's 4f shell in the core, it uses pslibrary's PAW files with an added f projector. That projector was set by agreement with VASP, so a repeat in VASP isn't wholly independent. "}, "run_times": ["melt and quench of 2 cells with the learned potential PET-MAD, 64 runs (162 atoms): 2,136 to 4,537 s each on 4 vCPUs (AMD EPYC, Intel Xeon).", "r²SCAN relaxation in our DFT code, 128 runs (162 atoms): 134 to 1,223 s each on 16 vCPUs (AMD EPYC, Intel Xeon).", "HSE06 single point in our DFT code, 4 runs (162 atoms): 414 to 756 s each on 16 vCPUs (AMD EPYC, Intel Xeon)."]}